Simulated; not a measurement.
{"material": "Nb₃Se₄ on Si(111)", "family": "metallic compounds on silicon and germanium", "design": {"semiconductor": "Si", "face": "(111)", "contact": "Nb3Se4"}, "name": "Nb₃Se₄ on Si(111)", "semiconductor": "Si", "semiconductor_face": "(111)", "contact": "Nb3Se4", "contact_structure": "relaxed from COD 1528080", "contact_space_group": "P6_3/m", "spin": "none, so any magnetic order is left out", "terminating_element": null, "segregated_element": null, "method": "Periodic cells of alternating semiconductor and contact, each with two interfaces and its own orientation of the contact, which takes the strain. The learned potential PET-MAD chose each cell's endings and arrangement. Our DFT code then relaxed all but the semiconductor's middle in r²SCAN (PAW, 480 eV). A barrier joins r²SCAN's Fermi level to the bulk's HSE06 band edges through the electrostatic potential in that middle, with spin–orbit coupling in the valence edge. It and the interface energy are means of the cell's two interfaces. The interface energy is against the bulk semiconductor and the strained contact, whose strain energy is the learned potential's, at the chemical potentials given, which are in the middle of any range that is left free, and against the pure element for any added atoms. That with no reservoir has each cell at the potentials that favour it least, of those that the two crystals allow. A relaxation has settled once its forces are under 0.12 eV/Å and the next step promises under 0.03 eV, or once they are under 0.35 eV/Å and two steps have gained under 0.03 eV.", "check_against_measurements": {"summary": "This method failed its comparison with measurements on such contacts. Against published barriers of 12 compound contacts on Si and Ge, half of them sputtered nitrides and most with one reading, it was 0.30 eV off (root mean square). The difference between two contacts was 0.36 eV off, which is worse than the 0.26 eV of predicting none, and had the right sign in only 7 of 18 pairs that differ by 0.2 eV or more. Three of the nitrides, including the worst miss, had an amorphous layer at the interface, which the calculation lacks, but it fails without them too. SiGe and interface energies are unchecked. So these values are this method's, and aren't known to be a real contact's.", "properties": {}}, "notes": ["with one cell, the barrier is that of the arrangement found, and another search could give a different one", "every interface is clean and at 0 K; the search lets the outer 3 to 4 Å of each crystal mix, which for a reactive metal can take up most or all of the contact, as that may be only 11 Å thick", "the search is short and can miss the lowest arrangement, and the barriers have no image lowering or band bending", "the k-mesh is shifted to leave out the zone's centre, so states at a band's very edge aren't sampled; a negative barrier means that the Fermi level lies in the band, and its size is rough", "VASP supplied the band edges' small steps from the k-mesh to the true extrema, and the spin–orbit shift"], "electron_barrier_eV": 0.42, "hole_barrier_eV": 0.69, "hse06_band_gap_eV": 1.12, "interface_energy_J_per_m2": 0.77, "interface_energy_with_no_reservoir_J_per_m2": 1.64, "values_are": "means over the cells", "cells_without_a_result": 0, "barrier_standard_error_eV": 0.23, "barrier_standard_error_is": "from the difference between a cell's two interfaces", "chemical_potentials_against_the_elements_eV": {"Si": 0.0, "Nb": -1.2, "Se": -0.9}, "cells": [{"contact_face": "(10-10)", "contact_strains_percent": [-4.2, -5.0], "area_angstrom2": 64.1, "formula": "Nb16Se29Si82", "electron_barrier_eV": 0.42, "hole_barrier_eV": 0.69, "interface_energy_J_per_m2": 0.77, "rough_electron_barriers_at_the_semiconductors_upper_and_lower_faces_from_the_field_in_its_middle_eV": [0.2, 0.65], "k_mesh": [4, 4, 1], "largest_force_eV_per_angstrom": 0.078, "relaxation_settled": true, "thickest_mixed_layer_angstrom": 0.1, "contact_atoms": 45, "contact_atoms_over_3.6_angstrom_from_the_semiconductors": 35, "structure_from_the_learned_potential": {"lattice_angstrom": [[0.0, 6.662, 0.0], [-9.616, -3.331, 0.0], [-4.439, -3.045, 42.334]], "species": ["Se", "Se", "Nb", "Nb", "Se", "Se", "Se", "Se", "Se", "Si", "Si", "Si", "Si", "Si", "Si", "Si", "Si", "Si", "Si", "Si", "Si", "Si", "Si", "Si", "Si", "Si", "Si", "Si", "Si", "Si", "Si", "Si", "Si", "Si", "Si", "Si", "Si", "Si", "Si", "Si", "Si", "Si", "Si", "Si", "Si", "Si", "Si", "Si", "Si", "Si", "Si", "Si", "Si", "Si", "Si", "Si", "Si", "Si", "Si", "Si", "Si", "Si", "Si", "Si", "Si", "Si", "Si", "Si", "Si", "Si", "Si", "Si", "Si", "Si", "Si", "Si", "Si", "Si", "Si", "Si", "Si", "Si", "Si", "Si", "Si", "Si", "Si", "Si", "Si", "Si", "Se", "Se", "Si", "Se", "Se", "Nb", "Nb", "Se", "Se", "Se", "Se", "Nb", "Nb", "Se", "Se", "Se", "Se", "Se", "Se", "Nb", "Nb", "Nb", "Nb", "Nb", "Nb", "Nb", "Nb", "Se", "Se", "Se", "Se", "Se", "Se", "Nb", "Nb", "Se", "Se"], "cartesian_positions_angstrom": [[-4.456, 3.896, -16.268], [-4.451, 0.617, -16.227], [-7.009, 0.415, -15.724], [-7.059, 4.077, -15.73], [-9.45, -1.227, -15.159], [-7.529, 2.225, -13.848], [-5.827, -1.108, -13.821], [-3.128, 2.541, -13.566], [-1.543, 5.901, -13.579], [-1.05, 1.51, -13.364], [-5.845, -1.119, -11.522], [-7.667, 2.205, -11.504], [-3.758, 2.237, -11.375], [-1.887, 5.567, -11.336], [-0.12, 2.126, -11.282], [-7.753, -0.027, -10.727], [-5.753, 3.324, -10.714], [-3.887, -0.019, -10.674], [-9.569, 3.272, -10.504], [-1.926, 3.357, -10.472], [-7.693, 0.002, -8.318], [-5.757, 3.335, -8.312], [-3.862, 0.0, -8.292], [-9.577, 3.316, -8.177], [-1.915, 3.355, -8.154], [-5.774, 1.118, -7.487], [-7.66, -2.206, -7.467], [-1.926, 1.1, -7.466], [-3.861, 4.455, -7.455], [-9.585, 1.101, -7.431], [-7.693, -2.221, -5.104], [-3.846, 4.442, -5.104], [-5.77, 1.11, -5.104], [0.0, 4.442, -5.104], [-1.923, 1.11, -5.104], [-5.77, -1.11, -4.318], [-1.923, 5.552, -4.318], [-3.846, 2.221, -4.318], [-7.693, 2.221, -4.318], [0.0, 2.221, -4.318], [-5.77, -1.11, -1.963], [-1.923, 5.552, -1.963], [-3.846, 2.221, -1.963], [-7.693, 2.221, -1.963], [0.0, 2.221, -1.963], [-3.846, 0.0, -1.178], [0.0, 6.662, -1.178], [-1.923, 3.331, -1.178], [-5.77, 3.331, -1.178], [-7.693, 0.0, -1.178], [-3.846, 0.0, 1.178], [0.0, 6.662, 1.178], [-1.923, 3.331, 1.178], [-5.77, 3.331, 1.178], [-7.693, 0.0, 1.178], [-1.923, 1.11, 1.963], [-7.693, -2.221, 1.963], [0.0, 4.442, 1.963], [-3.846, 4.442, 1.963], [-5.77, 1.11, 1.963], [-1.923, 1.11, 4.318], [-7.693, -2.221, 4.318], [0.0, 4.442, 4.318], [-3.846, 4.442, 4.318], [-5.77, 1.11, 4.318], [0.0, 2.221, 5.104], [-5.77, -1.11, 5.104], [-7.693, 2.221, 5.104], [-1.923, 5.552, 5.104], [-3.846, 2.221, 5.104], [-7.688, 2.229, 7.448], [-0.022, 2.22, 7.453], [-5.75, -1.117, 7.46], [-1.921, 5.536, 7.462], [-3.876, 2.215, 7.485], [-7.687, -0.008, 8.165], [-9.61, 3.329, 8.213], [-1.955, 3.317, 8.267], [-3.823, -0.012, 8.276], [-5.801, 3.347, 8.307], [-7.708, 0.021, 10.487], [-9.626, -3.298, 10.555], [-1.987, 3.338, 10.634], [-3.82, 0.002, 10.659], [-5.87, 3.406, 10.712], [-0.013, 4.452, 11.252], [-5.779, 1.123, 11.274], [-1.869, 1.119, 11.448], [-7.83, -2.097, 11.482], [-3.917, 4.442, 11.47], [-9.405, 0.944, 13.516], [-5.594, 0.932, 13.55], [-8.886, -1.297, 13.563], [-1.318, 0.934, 13.715], [-3.872, 4.281, 13.804], [-5.179, -0.764, 15.468], [-5.183, 2.563, 15.477], [-7.732, -0.873, 15.798], [-7.714, 2.558, 15.867], [-3.907, 4.228, 17.012], [-3.974, 0.893, 16.977], [-6.494, 4.219, 17.371], [-6.56, 0.883, 17.39], [-8.769, -2.456, 18.995], [-8.783, 0.879, 18.996], [-5.91, -0.785, 19.393], [-5.904, 2.531, 19.391], [-2.072, 5.876, 19.524], [-2.081, 2.543, 19.569], [-3.946, 4.212, 19.917], [-3.944, 0.875, 19.917], [-9.374, 2.546, 20.877], [-9.377, -0.791, 20.871], [-7.159, -2.444, 21.067], [-7.164, 0.861, 21.067], [-2.957, -0.786, 21.992], [-2.979, 2.538, 22.044], [-4.837, 4.217, 22.391], [-4.842, 0.869, 22.384], [-1.005, 4.186, 22.555], [-1.001, 0.896, 22.55], [-7.736, 2.541, 22.936], [-7.782, -0.793, 22.955], [-0.35, 5.88, 24.532], [-0.513, 2.529, 24.622], [-2.858, -0.782, 24.752], [-3.031, 2.527, 25.12]]}, "structure_relaxed_in_r2scan": {"lattice_angstrom": [[0.0, 6.662, 0.0], [-9.616, -3.331, 0.0], [-4.44, -3.058, 42.326]], "species": ["Se", "Se", "Nb", "Nb", "Se", "Se", "Se", "Se", "Se", "Si", "Si", "Si", "Si", "Si", "Si", "Si", "Si", "Si", "Si", "Si", "Si", "Si", "Si", "Si", "Si", "Si", "Si", "Si", "Si", "Si", "Si", "Si", "Si", "Si", "Si", "Si", "Si", "Si", "Si", "Si", "Si", "Si", "Si", "Si", "Si", "Si", "Si", "Si", "Si", "Si", "Si", "Si", "Si", "Si", "Si", "Si", "Si", "Si", "Si", "Si", "Si", "Si", "Si", "Si", "Si", "Si", "Si", "Si", "Si", "Si", "Si", "Si", "Si", "Si", "Si", "Si", "Si", "Si", "Si", "Si", "Si", "Si", "Si", "Si", "Si", "Si", "Si", "Si", "Si", "Si", "Se", "Se", "Si", "Se", "Se", "Nb", "Nb", "Se", "Se", "Se", "Se", "Nb", "Nb", "Se", "Se", "Se", "Se", "Se", "Se", "Nb", "Nb", "Nb", "Nb", "Nb", "Nb", "Nb", "Nb", "Se", "Se", "Se", "Se", "Se", "Se", "Nb", "Nb", "Se", "Se"], "cartesian_positions_angstrom": [[-4.417, 3.928, -16.238], [-4.364, 0.606, -16.213], [-6.91, 0.485, -15.733], [-6.997, 4.048, -15.704], [-9.46, -1.236, -15.16], [-7.759, 2.22, -13.866], [-5.882, -1.1, -13.798], [-3.136, 2.573, -13.524], [-1.614, 5.921, -13.555], [-1.06, 1.52, -13.361], [-5.837, -1.121, -11.488], [-7.676, 2.205, -11.506], [-3.76, 2.23, -11.338], [-1.9, 5.558, -11.31], [-0.117, 2.123, -11.287], [-7.76, -0.03, -10.723], [-5.758, 3.311, -10.708], [-3.884, -0.024, -10.652], [-9.579, 3.265, -10.506], [-1.922, 3.344, -10.46], [-7.702, 0.006, -8.317], [-5.764, 3.332, -8.309], [-3.869, 0.001, -8.277], [-9.58, 3.314, -8.18], [-1.916, 3.357, -8.147], [-5.782, 1.114, -7.485], [-7.664, -2.206, -7.47], [-1.926, 1.098, -7.467], [-3.865, 4.45, -7.455], [-9.588, 1.1, -7.428], [-7.693, -2.221, -5.104], [-3.846, 4.442, -5.104], [-5.77, 1.11, -5.104], [0.0, 4.442, -5.104], [-1.923, 1.11, -5.104], [-5.77, -1.11, -4.318], [-1.923, 5.552, -4.318], [-3.846, 2.221, -4.318], [-7.693, 2.221, -4.318], [0.0, 2.221, -4.318], [-5.77, -1.11, -1.963], [-1.923, 5.552, -1.963], [-3.846, 2.221, -1.963], [-7.693, 2.221, -1.963], [0.0, 2.221, -1.963], [-3.846, 0.0, -1.178], [0.0, 6.662, -1.178], [-1.923, 3.331, -1.178], [-5.77, 3.331, -1.178], [-7.693, 0.0, -1.178], [-3.846, 0.0, 1.178], [0.0, 6.662, 1.178], [-1.923, 3.331, 1.178], [-5.77, 3.331, 1.178], [-7.693, 0.0, 1.178], [-1.923, 1.11, 1.963], [-7.693, -2.221, 1.963], [0.0, 4.442, 1.963], [-3.846, 4.442, 1.963], [-5.77, 1.11, 1.963], [-1.923, 1.11, 4.318], [-7.693, -2.221, 4.318], [0.0, 4.442, 4.318], [-3.846, 4.442, 4.318], [-5.77, 1.11, 4.318], [0.0, 2.221, 5.104], [-5.77, -1.11, 5.104], [-7.693, 2.221, 5.104], [-1.923, 5.552, 5.104], [-3.846, 2.221, 5.104], [-7.689, 2.23, 7.452], [-0.023, 2.224, 7.451], [-5.749, -1.117, 7.462], [-1.923, 5.54, 7.459], [-3.88, 2.219, 7.485], [-7.688, -0.01, 8.169], [-9.613, 3.329, 8.214], [-1.958, 3.318, 8.261], [-3.821, -0.011, 8.275], [-5.804, 3.347, 8.315], [-7.729, 0.016, 10.493], [-9.631, -3.288, 10.559], [-1.997, 3.345, 10.626], [-3.835, 0.005, 10.653], [-5.864, 3.4, 10.72], [-0.028, 4.455, 11.243], [-5.799, 1.117, 11.276], [-1.884, 1.123, 11.438], [-7.819, -2.11, 11.493], [-3.915, 4.445, 11.488], [-9.407, 0.907, 13.501], [-5.481, 0.926, 13.52], [-8.89, -1.34, 13.572], [-1.344, 0.908, 13.71], [-3.82, 4.274, 13.812], [-5.149, -0.771, 15.48], [-5.172, 2.541, 15.504], [-7.703, -0.884, 15.712], [-7.713, 2.579, 15.786], [-3.905, 4.22, 17.027], [-3.987, 0.88, 16.997], [-6.509, 4.211, 17.322], [-6.61, 0.912, 17.338], [-8.746, -2.456, 18.992], [-8.765, 0.887, 18.993], [-5.89, -0.782, 19.362], [-5.883, 2.531, 19.366], [-2.066, 5.875, 19.53], [-2.075, 2.541, 19.548], [-3.925, 4.219, 19.924], [-3.926, 0.876, 19.938], [-9.383, 2.551, 20.882], [-9.378, -0.786, 20.861], [-7.132, -2.435, 21.035], [-7.139, 0.865, 21.039], [-2.964, -0.789, 21.997], [-2.987, 2.54, 22.019], [-4.833, 4.216, 22.396], [-4.836, 0.872, 22.402], [-1.011, 4.187, 22.552], [-1.009, 0.904, 22.541], [-7.728, 2.549, 22.909], [-7.781, -0.788, 22.917], [-0.296, 5.893, 24.525], [-0.476, 2.514, 24.628], [-2.79, -0.78, 24.779], [-3.03, 2.525, 25.124]]}}], "notes_on_the_results": {"notes": ["the search could add or remove atoms at the chemical potentials given, as if from a reservoir, and the interface energy includes what that gained; had the two crystals been their only source, with pure elements left over, the same cells would give 1.64 J/m², or less if those elements reacted in turn"]}, "run_times": ["structure search with the learned potential PET-MAD (127 atoms): 560 s on 16 vCPUs (AMD EPYC).", "r²SCAN relaxation in our DFT code (127 atoms): 238 s on 16 vCPUs (Intel Xeon).", "r²SCAN single point in our DFT code (127 atoms): 792 s on 16 vCPUs (AMD EPYC)."]}